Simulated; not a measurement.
{"formula": "C10H12Br10S8", "space_group": "P-1", "property": "electric field gradients and quadrupole couplings", "method": {"name": "r²SCAN+rVV10", "program": "dft", "known_error": "In our tests on 74 crystals, 83 quadrupole couplings of various elements lay typically 10% from the measured ones, and within 25% four times in five, though small ones can be far off."}, "notes": ["The gradients are for atoms at rest. Vzz is the tensor's principal value of largest size. A coupling is the size of eQVzz/h, for the isotope's tabulated quadrupole moment Q (Stone, IAEA, INDC(NDS)-0833, 2021). A site's number counts its element's sites in the structure's order.", "Our tests had no ²H. Where water or a CH₃, NH₃ or NH₄ group turns, a measured coupling is an average, and can be far smaller."], "caution": "Some of these results are doubtful; see the notes after them.", "structure": {"cell": {"a": 6.437, "b": 7.023, "c": 17.21, "alpha": 82.94, "beta": 80.7, "gamma": 69.47}, "sites": [["C", "2i", 0.0998, 0.2459, 0.4609], ["C", "2i", 0.262, 0.9017, 0.7267], ["C", "2i", 0.2743, 0.3723, 0.0782], ["C", "2i", 0.3237, 0.2765, 0.3132], ["C", "2i", 0.356, 0.2949, 0.2314], ["H", "2i", 0.0648, 0.704, 0.5042], ["H", "2i", 0.1535, 0.0825, 0.454], ["H", "2i", 0.1425, 0.4414, 0.0407], ["H", "2i", 0.2181, 0.2826, 0.4901], ["H", "2i", 0.4013, 0.4449, 0.0625], ["H", "2i", 0.3436, 0.2086, 0.0719], ["S", "2i", 0.0638, 0.3868, 0.366], ["S", "2i", 0.1385, 0.4251, 0.1771], ["S", "2i", 0.372, 0.8118, 0.8116], ["S", "2i", 0.4384, 0.8488, 0.643], ["Br", "2i", 0.0347, 0.9366, 0.2746], ["Br", "2i", 0.152, 0.92, 0.0379], ["Br", "2i", 0.4166, 0.2698, 0.8833], ["Br", "2i", 0.4531, 0.3131, 0.731], ["Br", "2i", 0.495, 0.6456, 0.4185]], "relaxed_in": "r²SCAN+rVV10", "starting_structure": "a measured one from the Crystallography Open Database"}, "values": {"sites": {"C1": {"Vzz_1e21_V_per_m2": 3.07, "asymmetry": 0.03}, "C2": {"Vzz_1e21_V_per_m2": -0.73, "asymmetry": 0.88}, "C3": {"Vzz_1e21_V_per_m2": 3.12, "asymmetry": 0.11}, "C4": {"Vzz_1e21_V_per_m2": 1.56, "asymmetry": 0.49}, "C5": {"Vzz_1e21_V_per_m2": 1.37, "asymmetry": 0.83}, "H1": {"Vzz_1e21_V_per_m2": 2.7, "asymmetry": 0.04, "isotope": "2H", "quadrupole_coupling_size_MHz": 0.187, "highest_NQR_line_MHz": 0.142}, "H2": {"Vzz_1e21_V_per_m2": 2.73, "asymmetry": 0.03, "isotope": "2H", "quadrupole_coupling_size_MHz": 0.188, "highest_NQR_line_MHz": 0.143}, "H3": {"Vzz_1e21_V_per_m2": 2.85, "asymmetry": 0.05, "isotope": "2H", "quadrupole_coupling_size_MHz": 0.197, "highest_NQR_line_MHz": 0.15}, "H4": {"Vzz_1e21_V_per_m2": 2.69, "asymmetry": 0.03, "isotope": "2H", "quadrupole_coupling_size_MHz": 0.186, "highest_NQR_line_MHz": 0.141}, "H5": {"Vzz_1e21_V_per_m2": 2.74, "asymmetry": 0.03, "isotope": "2H", "quadrupole_coupling_size_MHz": 0.189, "highest_NQR_line_MHz": 0.143}, "H6": {"Vzz_1e21_V_per_m2": 2.72, "asymmetry": 0.04, "isotope": "2H", "quadrupole_coupling_size_MHz": 0.188, "highest_NQR_line_MHz": 0.143}, "S1": {"Vzz_1e21_V_per_m2": -24.4, "asymmetry": 0.76, "isotope": "33S", "quadrupole_coupling_size_MHz": 40.9, "highest_NQR_line_MHz": 22.4}, "S2": {"Vzz_1e21_V_per_m2": -23.2, "asymmetry": 0.82, "isotope": "33S", "quadrupole_coupling_size_MHz": 39.0, "highest_NQR_line_MHz": 21.6}, "S3": {"Vzz_1e21_V_per_m2": 16.9, "asymmetry": 0.34, "isotope": "33S", "quadrupole_coupling_size_MHz": 28.4, "highest_NQR_line_MHz": 14.4}, "S4": {"Vzz_1e21_V_per_m2": 16.6, "asymmetry": 0.32, "isotope": "33S", "quadrupole_coupling_size_MHz": 27.9, "highest_NQR_line_MHz": 14.2}, "Br1": {"Vzz_1e21_V_per_m2": 89.3, "asymmetry": 0.08, "Vzz_axis": "towards a neighbouring C", "isotope": "79Br", "quadrupole_coupling_size_MHz": 667, "highest_NQR_line_MHz": 334}, "Br2": {"Vzz_1e21_V_per_m2": 96.7, "asymmetry": 0.03, "Vzz_axis": "towards a neighbouring Br", "isotope": "79Br", "quadrupole_coupling_size_MHz": 722, "highest_NQR_line_MHz": 361}, "Br3": {"Vzz_1e21_V_per_m2": 45.9, "asymmetry": 0.32, "Vzz_axis": "towards a neighbouring Br", "isotope": "79Br", "quadrupole_coupling_size_MHz": 343, "highest_NQR_line_MHz": 174}, "Br4": {"Vzz_1e21_V_per_m2": 103, "asymmetry": 0.05, "Vzz_axis": "towards a neighbouring Br", "isotope": "79Br", "quadrupole_coupling_size_MHz": 767, "highest_NQR_line_MHz": 384}, "Br5": {"Vzz_1e21_V_per_m2": 56.1, "asymmetry": 0.05, "Vzz_axis": "towards a neighbouring Br", "isotope": "79Br", "quadrupole_coupling_size_MHz": 419, "highest_NQR_line_MHz": 209}}}, "ground_state": {"method": "r²SCAN+rVV10", "program": "dft", "energy_above_hull_meV_per_atom": 146, "magnetic_order": "none"}, "notes_on_the_results": {"notes": ["By Löwdin's projections, Br1's p orbital along the axis of Vzz holds 1.08 electrons, and the two across it 1.91 each on average; Br2's p orbital along the axis of Vzz holds 1.14 electrons, and the two across it 1.98 each on average; Br4's p orbital along the axis of Vzz holds 1.11 electrons, and the two across it 1.96 each on average. These counts move charge from anions to cations, so they compare only between sites with like neighbours, and to about 0.03 electron. In our tests such counts followed large changes of a gradient, but not always those of about 10%.", "Where the asymmetry is near 1, Vzz's sign and axis say little.", "The remaining notes are on the crystal's structure and ground state.", "In our tests on crystals of molecules, so narrow a gap in r²SCAN+rVV10 was typically 25 to 40% narrower than HSE06's, which may itself be too narrow."]}, "run_times": {"this_property": ["r²SCAN+rVV10 single point with electric field gradients (40 atoms, 60 k-points): 20 s on 16 vCPUs (AMD EPYC).", "r²SCAN+rVV10 single point (40 atoms, 60 k-points): 38 s on 16 vCPUs (AMD EPYC).", "Together these used 15 vCPU-minutes."]}}